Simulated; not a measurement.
{"formula": "EuS", "space_group": "Fm-3m", "property": "the elastic constants, and the bulk, shear and Young's moduli", "method": {"name": "small strains, starting from the crystal as relaxed in PBE", "program": "our DFT code", "run_in": "PBE", "as_run": ["Our DFT code strained the relaxed crystal, in PBE."], "in_general": "The cell is strained slightly along each independent direction, its atoms are relaxed, and the elastic constants are read from the stresses, in the ground state's own method and magnetic order. The moduli are Hill's means for a dense polycrystal at 0 K. They say how a perfect crystal gives at first, and nothing of when it yields or breaks. Our DFT code, VASP or ABINIT gives the forces and stresses, and our own scripts fit the constants to them. Outside our DFT code they also relax the atoms, and they correct VASP's stress for its cutoff.", "caveats": ["The ground state's runs didn't search the filling of the open d or f shell, so a state of lower energy, perhaps with a gap, may have been missed."]}, "notes": ["Our DFT code strained the relaxed crystal, in PBE."], "values": {"bulk_modulus_in_GPa": 52, "shear_modulus_in_GPa": 39, "Young's_modulus_in_GPa": 94}, "structure": {"cell": {"a": 5.85}, "sites": [["Eu", "4a", 0, 0, 0], ["S", "4b", 0.5, 0.5, 0.5]], "relaxed_in": "PBE", "starting_structure": "a measured one from the Crystallography Open Database"}, "notes_on_the_results": {"notes": ["Elastic constants in GPa (atoms relaxed under strains of about 2%): C₁₁ = 134, C₁₂ = 10.6, C₄₄ = 28.7.", "A polycrystal, by Hill's mean: bulk modulus 51.8 GPa, shear modulus 39.2 GPa, Young's modulus 94.0 GPa, Poisson's ratio 0.20."]}, "run_times": {"this_calculation": ["Our DFT code, PBE relaxation in a fixed cell for the elastic constants, 2 runs (2 atoms, 20×20×20 k-mesh, spin-polarised, 1 step): 16 to 20 s each on 16 vCPUs (Intel Xeon).", "Our DFT code, PBE relaxation in a fixed cell for the elastic constants (2 atoms, 20×20×20 k-mesh, spin-polarised, 1 step): 28 s on 4 vCPUs (Intel Xeon).", "Together these used 11 vCPU-minutes."]}}